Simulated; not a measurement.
{"step": "MoH2Cp2* → MoH2(cyclo[CCHCHCHCH])(Cp)* + H*", "abbreviations": {"Cp": "cyclopentadienyl, C5H5"}, "face": "Mo₅Si₃(110)", "about": "Part of a network of reactions for the thermal atomic layer deposition of Mo5Si3 on itself. The slab was cut from the crystal at rev-vdW-DF2's lattice (a = 9.661, c = 4.905 Å), and is 6.8 Å thick, with its lowest 39% of atoms held and Si outermost. In rev-vdW-DF2 it had the lowest surface energy of 18 endings of 3 low-index faces that aren't polar, each in its smallest cell, at chemical potentials midway between those of the film's equilibria with its two neighbouring solids. In rev-vdW-DF2's tests of this slab with Cl, CO and an adatom, a finer k-mesh than the energies' moved an energy of adsorption by up to 0.01 eV (0.7%), a wider cell (where the site was the same) by 0.010 eV (0.5%), and more held layers by 0.11 eV (5.8%), where the percentages are of those energies' mean size.", "method": "Plane-wave PAW DFT in our DFT code. rev-vdW-DF2 made the structures and vibrations, from starts that learned potentials proposed, and r²SCAN+rVV10, optB88-vdW and RPBE are single points on those structures. optB88-vdW is close kin to rev-vdW-DF2, so their agreement shows little, and RPBE has no dispersion, so it binds large fragments too weakly. A star marks what is adsorbed. Each fragment is alone in its cell on a clean face, where a film that grows is crowded and rough. Energies are electronic, with no zero-point energy unless they say so. The slab is Mo50Si40, with its lowest 35 atoms held, in a cell of 1.68 nm² by 25 Å, with a dipole correction. Its k-mesh is 2×2 shifted for structures and 3×3 shifted for energies, which are extrapolated from a Gaussian smearing of 0.2 eV. Each energy had a search for lower electronic states. rev-vdW-DF2's also tested for a magnet, and the other methods have spin only where it found one. Wavenumbers are with the slab held still, so by the reduced mass the stretch of a bond to one of its atoms is too low, by up to about half where that atom is much the lighter. Reactants and products are each at their lowest found, and apart, from runs that aren't among those timed here. For a metal complex that any cycle doses, a whole silane, H2, O2, O3 and N2O, that is only among the forms in which it lands from the gas. Free molecules and solids were relaxed in rev-vdW-DF2 too, in cells and meshes of their own, and each method has one cutoff for them and the slab. Atoms count as bonded within 1.22 times the sum of their covalent radii plus 0.1 Å, and hollows of different stacking aren't told apart.", "search": "The learned potential PET-MAD began 18 scans and 40 guesses with the bonds half made, and refined the lowest, which it also tried at 24 other places. Another learned potential climbed from 32 copies of the lowest tops. DFT tried 3 of the lowest paths, and a lower one may exist. Moves between sites and conformers are taken to be faster than the step. One calculator jumped between all these structures, which is the likely cause of any warning on its trajectory's energy.", "known_errors": ["Against 15 barriers of small molecules on Ru, Rh, Ir and NiAl, derived from measurements (three are those of functionals that match molecular beams, one of them RPBE), the mean absolute error was 0.41 eV (46% of the mean size) in rev-vdW-DF2, 0.50 (55%) in r²SCAN+rVV10, 0.35 (39%) in optB88-vdW and 0.16 (18%) in RPBE. On average rev-vdW-DF2 put the 7 from the gas 0.56 eV (77%) too low, the 5 splittings on the surface 0.29 eV (31%) too low and the 3 recombinations 0.28 eV (22%) too high. In rev-vdW-DF2, 29 differences between them of over 0.2 eV (0.87 on average) were 58% off, and 86% had the right sign. So rev-vdW-DF2 missed our pass mark (0.2 eV and 25%, with differences under 50% off and 85% right in sign). RPBE met it. Trends between faces are barely tested. No measured case had a halogen, a precursor or a large ligand, or was on Mo or a silicide.", "In all 26 whole reactions that were checked against tabulated enthalpies (of metal halides, carbonyls and RuO₄), all four methods put the way from the gaseous precursor to the film too far uphill, by a mean 1.6 to 1.9 eV a molecule (47% to 57% of the mean size). Their spread doesn't show this error, and how it's shared among the steps is unknown.", "A random 162 steps were searched again on PET-MAD alone, about three times as hard and from another seed. In rev-vdW-DF2 its top was over 0.1 eV lower (about 14% of a typical barrier) in 24, and that much higher in 11. Only 10 of the lower ones were converged saddles that lead to the products, and those were at most 0.5 eV lower.", "As a test of the program alone, VASP made r²SCAN+rVV10 single points on the same structures for 1099 steps of smaller fragments without spin. Its barriers differed from our DFT code's by a mean 0.004 eV (0.6% of their mean size), and by at most 0.03."], "outcome": "The top is a saddle that was converged on DFT's forces, with a negative curvature along its mode. DFT relaxations from its two sides gave the structures before and after it. Those could stop at 0.05 eV/Å, so either may be a shelf and no true minimum.", "top_above_the_reactants_eV": {"rev-vdW-DF2": 0.76, "r²SCAN+rVV10": 0.82, "optB88-vdW": 0.89, "RPBE": 0.91, "range": "0.15 eV, 18% of their mean size (0.13 eV without RPBE)"}, "top_above_the_free_molecule_eV": {"rev-vdW-DF2": -0.81, "r²SCAN+rVV10": -0.89, "optB88-vdW": -0.75, "RPBE": 1.02, "range": "1.91 eV, 220% of their mean size (0.14 eV without RPBE)", "signs": "differ, but only by RPBE's"}, "reaction_energy_eV": {"rev-vdW-DF2": -0.93, "r²SCAN+rVV10": -0.9, "optB88-vdW": -0.79, "RPBE": -0.53, "range": "0.40 eV, 51% of their mean size (0.14 eV without RPBE)", "signs": "agree"}, "rates": {"about": "By transition-state theory, at kT/h over the highest in free energy of the top and the two sides, with no tunnelling, diffusion or count of equivalent paths. Where two fragments meet, a constant is per site, and is to be multiplied by both coverages. The adsorbate's atoms vibrate harmonically on a rigid slab, with imaginary modes and those under 50 cm⁻¹ raised to that, which understates the entropy of what is loosely bound.", "°C": [200, 300, 400], "forward": {"rev-vdW-DF2_zero_point_change_to_the_top_eV": -0.15, "rev-vdW-DF2_prefactor_over_the_top_at_300_°C_per_s": "1.8e+12", "log10_rate_constant_per_s": {"rev-vdW-DF2": [5.7, 6.9, 7.7], "r²SCAN+rVV10": [5.1, 6.4, 7.3], "optB88-vdW": [4.3, 5.8, 6.8], "RPBE": [4.1, 5.6, 6.6], "range": [1.6, 1.3, 1.1], "range_without_RPBE": [1.4, 1.1, 0.9]}}, "backward": {"rev-vdW-DF2_zero_point_change_to_the_top_eV": -0.01, "rev-vdW-DF2_prefactor_over_the_top_at_300_°C_per_s": "7.0e+12", "log10_rate_constant_per_s": {"rev-vdW-DF2": [-5.2, -2.0, 0.2], "r²SCAN+rVV10": [-5.5, -2.2, 0.0], "optB88-vdW": [-5.0, -1.8, 0.4], "RPBE": [-2.5, 0.2, 2.1], "range": [3.0, 2.4, 2.1], "range_without_RPBE": [0.5, 0.4, 0.4]}}, "from_the_gas": {"about": "Of an ideal gas that is trapped at every collision, and then either leaves or takes this step, on 15 sites a nm².", "collisions_per_site_and_s_at_10_Pa": [5300.0, 4900.0, 4500.0], "log10_chance_per_collision": {"rev-vdW-DF2": [0.0, 0.0, 0.0], "r²SCAN+rVV10": [0.0, 0.0, 0.0], "optB88-vdW": [0.0, 0.0, -0.1], "RPBE": [-15.4, -13.6, -12.4], "range": [15.4, 13.6, 12.4], "range_without_RPBE": [0.0, 0.0, 0.1]}}}, "in_rev-vdW-DF2": {"apart": {"MoH2Cp2*": "H to 1 Mo (×2)", "MoH2(cyclo[CCHCHCHCH])(Cp)*": "Mo to 3 Mo and 3 Si; C to 1 Mo (×2); H to 1 Mo; H to 1 Si", "H*": "H to 2 Mo"}, "along_the_path": {"before": {"eV_against_the_top_on_the_structures_mesh": 0.0, "parting_C18–H19_Å": 1.23, "bonded": "Mo to 3 Mo and 3 Si; C to 1 Mo; H to 1 Mo (×2); H to 1 Si"}, "top": {"eV_against_the_top_on_the_structures_mesh": 0.0, "parting_C18–H19_Å": 1.3, "bonded": "Mo to 3 Mo and 3 Si; C to 1 Mo; H to 1 Mo (×2); H to 1 Si"}, "after": {"eV_against_the_top_on_the_structures_mesh": -0.91, "parting_C18–H19_Å": 2.33, "bonded": "Mo to 3 Mo and 3 Si; C to 1 Mo (×2); H to 2 Mo and 1 Si; H to 1 Mo; H to 1 Si"}}, "at_the_top": {"bonds_to_the_slab_Å": {"Mo1–Si(s)": [2.59, 2.63, 2.77], "Mo1–Mo(s)": [3.28, 3.29, 3.36], "C18–Mo(s)": [2.47], "H19–Mo(s)": [1.85], "H22–Mo(s)": [1.91], "H23–Si(s)": [1.8]}, "own_bonds_Å": {"Mo1–C2": 2.34, "Mo1–C4": 2.35, "C2–C4": 1.43, "Mo1–C6": 2.34, "C4–C6": 1.43, "Mo1–C8": 2.34, "C6–C8": 1.43, "Mo1–C10": 2.34, "C2–C10": 1.42, "C8–C10": 1.42, "C12–C14": 1.44, "C14–C16": 1.37, "Mo1–C18": 2.31, "C16–C18": 1.48, "C18–H19": 1.3, "C12–C20": 1.36, "C18–C20": 1.51, "Mo1–H22": 1.86, "Mo1–H23": 1.75}, "bader_charge_e": -0.36, "bader_charges_e": {"Mo1": 1.05, "C2": -0.1, "C4": -0.14, "C6": -0.13, "C8": -0.1, "C10": -0.11, "C12": -0.04, "C14": -0.05, "C16": -0.05, "C18": -0.4, "C20": -0.08}, "work_function_eV": {"clean": 4.94, "with_it": 4.07}, "d_band_centre_of_the_bonded_atoms_when_clean_eV": -0.35, "largest_move_of_a_slab_atom_Å": 0.19, "wavenumbers_cm-1": "21 66 72 85 95 122 140 162 192 216 226 283 341 356 370 517 552 584 594 599 633 700 743 754 789 810 811 815 822 828 867 874 894 912 918 940 948 985 989 994 1002 1026 1037 1043 1049 1093 1108 1110 1228 1239 1252 1346 1357 1362 1406 1410 1412 1484 1522 1623 3099 3108 3120 3128 3129 3142 3153 3154 3168", "structure_Å": "Mo1 0.00 0.00 1.27; C2 -1.48 -0.89 2.86; H3 -2.49 -1.17 2.60; C4 -0.34 -1.76 2.80; H5 -0.36 -2.82 2.57; C6 0.81 -1.01 3.23; H7 1.82 -1.39 3.33; C8 0.36 0.30 3.57; H9 0.98 1.10 3.95; C10 -1.04 0.38 3.33; H11 -1.67 1.25 3.48; C12 1.52 3.52 3.12; H13 1.27 4.39 3.72; C14 2.75 2.76 3.21; H15 3.56 2.96 3.90; C16 2.70 1.73 2.31; H17 3.46 0.96 2.20; C18 1.44 1.79 1.53; H19 1.56 2.60 0.52; C20 0.72 2.96 2.16; H21 -0.26 3.30 1.85; H22 -1.76 -0.18 0.72; H23 -0.85 1.47 0.84; Mo(s) 0.48 -0.64 -1.98; Si(s) -0.72 1.47 -0.96; Mo(s) 2.05 1.44 -0.84; Mo(s) -2.21 -0.93 -0.98; Si(s) -0.06 -2.22 -0.05; Si(s) 2.08 -1.09 0.09"}}, "notes": ["MoH2Cp2* is taken as it lands from the gas, with no full bond from its Mo to the slab. A form with one may be much lower, and may be the one in which it lands on another face.", "Whatever has over nine atoms other than H is in a wider cell than the rest. Each energy is taken against its own cell's clean slab.", "In RPBE the reactant lies above the free molecule at this structure, so that method's rates here mean little."], "doubts": ["Some of these results are doubtful; see the notes after them."], "notes_on_the_results": {"doubts": ["On a rigid slab the saddle has no imaginary mode, so its lowest one is left out of the rates."]}, "run_times": ["a search for a fragment's poses with the learned potential PET-MAD (113 atoms): 1,590 s on 16 vCPUs (AMD EPYC).", "a search for a step's saddles with the learned potential PET-MAD (113 atoms): 4,521 s on 16 vCPUs (AMD EPYC).", "rev-vdW-DF2 search for a saddle and its ends in our DFT code, with the learned potential PET-MAD choosing the steps, 2 runs (113 atoms): 1,681 to 2,025 s each on 16 vCPUs (Intel Xeon).", "rev-vdW-DF2 relaxation of a slab in our DFT code (90 atoms): 49 s on 16 vCPUs (AMD EPYC).", "rev-vdW-DF2 single point on a slab in our DFT code, with a search for lower electronic states, 3 runs (90 to 113 atoms): 79 to 978 s each on 16 vCPUs (AMD EPYC, Intel Xeon).", "r²SCAN+rVV10 single point on a slab in our DFT code, with a search for lower electronic states, 2 runs (90 to 113 atoms): 182 to 351 s each on 16 vCPUs (AMD EPYC, Intel Xeon).", "optB88-vdW single point on a slab in our DFT code, with a search for lower electronic states, 2 runs (90 to 113 atoms): 193 to 248 s each on 16 vCPUs (Intel Xeon).", "RPBE single point on a slab in our DFT code, with a search for lower electronic states, 2 runs (90 to 113 atoms): 84 to 86 s each on 16 vCPUs (AMD EPYC).", "searches for saddles and their ends with a learned potential, and not DFT (113 atoms): 27 s on one shared H100.", "rev-vdW-DF2 force constants of an adsorbate by finite differences in our DFT code, 4 runs (113 atoms): 824 to 1,651 s each on 16 vCPUs (AMD EPYC, Intel Xeon)."]}